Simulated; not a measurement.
{"material": "amorphous SiO₂/largely crystalline HfO₂ with an oxide layer of 75% Mo and 25% Gd", "family": "dipole layers between amorphous silica and largely crystalline hafnia", "design": {"dopant": "Mo", "codopant": "Gd", "share": 25}, "added_cations_1e14_per_cm2": {"Gd": 1.81, "Mo": 5.44}, "method": "Learned potentials made this structure. NEP89 quenched the two films, and PET-MAD relaxed them, and then, with every mass set to 25 u, melted the middle of the stack at 5000 K, held it at 3200 K for 4.5 ps, cooled it to 1400 K in 9 ps and then to 100 K, and relaxed it. r²SCAN in VASP at 420 eV (PAW, Γ point, dipole correction) then relaxed it for up to 12 steps, towards 0.12 eV/Å. Atoms tagged 0 stayed where the potentials put them, and those tagged 2 moved as one body. A threshold shift is the vacuum step of a blank, which is the same stack with a layer of HfO₂, less this stack's. The learned potential is poor for open 4f shells, so it melted Y in place of Gd, and only the DFT relaxation tells the two apart. There Gd is trivalent, with its 4f electrons held in the core, so their levels are left out of the gap. Our DFT code has no PAW file of Eu, Gd or Yb with 4f in the core, so VASP calculated these cells. The undoped ones are our DFT code's.", "check_against_measurements": "This method missed its check: for six elements, differences between mean shifts were 0.32 V off, where 0.25 was allowed and predicting no change gives 0.44. That supports a large change's direction, and not its size. The other quantities are unchecked. Measured with Gd alone, in other stacks: about −0.35 V from a cap of unknown dose, though +0.11 V without the gate's silicon overlayer (Caraveo-Frescas et al., Applied Physics Letters, 2012). No measured shift was compared for Mo.", "limits": "There is no silicon channel, gate metal or fixed charge, and the layer was put at the interface by hand. The potentials have no explicit long-range electrostatics. PET-MAD's energies favour large dipoles more than r²SCAN's do, so it probably exaggerates differences between layers. The slab's free faces can set its gap. The melt's height is fixed by an assumed volume for each oxide, which the added thickness mostly repeats.", "note": "This is one small glass. Its step scatters from glass to glass by 0.6 to 1.2 V, depending on the layer, so only the mean of many is a prediction. A state's shares are of its weight inside VASP's PAW spheres, and another division would give other shares.", "zero_of_the_shifts": "The blank only adds HfO₂ to HfO₂, which should shift nothing, yet its vacuum step lies 0.26 ± 0.05 V from that of the stack with no layer, for an unknown cause. So the zero of these shifts is unsure by about that much, and those from the blank were mostly more negative than the measured ones.", "threshold_shift_of_all_cells_V": {"mean": -0.372, "standard_error": 0.076, "cells": 127, "mean_from_the_stack_with_no_layer": -0.111}, "r2SCAN": {"vacuum_step_hafnia_less_silica_eV": -2.082, "slab_gap_eV": 2.0, "highest_filled_state_shares": {"Si": 0.0, "O": 0.96, "Hf": 0.0, "Mo": 0.0, "Gd": 0.04}, "lowest_empty_state_shares": {"Si": 0.0, "O": 0.22, "Hf": 0.04, "Mo": 0.74, "Gd": 0.0}, "threshold_shift_V": 0.229, "largest_force_left_eV_per_angstrom": 0.309, "dopants": {"Gd": {"effective_coordination_number": 5.39, "oxygen_bond_angstrom": 2.291, "share_of_its_oxygens_on_Si": 0.2, "share_of_its_oxygens_on_Hf": 0.5}, "Mo": {"effective_coordination_number": 3.98, "oxygen_bond_angstrom": 1.783, "share_of_its_oxygens_on_Si": 0.09, "share_of_its_oxygens_on_Hf": 0.39}}, "Si_O_Si_bridges": 46, "oxygens_on_one_Si": 4, "O_O_bonds": 0}, "structure_from_the_learned_potentials": {"cell_angstrom": [10.5, 10.5, 30.0], "elements": "Si Si Si O O O O O Si O O O O O O O O O Si O Si O O O Si O O O O O Si O Si O O Si Si O Si Si Si O O O Si O O O Si O O Si O Si Si O O O O O O O O Si O O O Si Si O Si Si Hf O O Hf Hf O Hf O O O O O O Hf O Hf O Hf Hf O O Hf Hf O O O O Hf O O Hf O O O O Hf Hf Hf O Hf O O O O O Hf O O O O O Hf O Hf Hf O Hf O O O Hf O Hf O O O O O Hf O O O O Mo O O O O Mo O O O O O O Mo O O O O Mo O O Mo Gd O Gd O Mo O O", "tags": "10100011001001011011010010101011010110001111011001101101000110010101100012212221222112122222121212221112112111221111212111212122111122222121112111111111111111111111111111111", "positions_angstrom": [[4.817, 8.374, 11.066], [5.356, 6.507, 5.671], [5.457, 1.721, 9.04], [4.18, 5.397, 5.51], [1.628, 4.806, 5.438], [1.114, 8.47, 7.605], [4.628, 2.558, 10.163], [5.055, 4.218, 12.181], [8.049, 5.33, 5.883], [6.78, 2.412, 8.336], [10.136, 1.258, 12.857], [6.089, 2.103, 5.819], [2.906, 4.525, 7.734], [3.282, 2.348, 12.66], [0.042, 10.028, 5.806], [8.803, 2.897, 11.191], [4.684, 6.976, 11.894], [6.75, 5.894, 5.078], [2.942, 5.595, 8.948], [5.769, 9.376, 11.9], [1.043, 8.726, 6.013], [5.454, 8.023, 9.609], [2.514, 9.02, 5.453], [9.442, 9.755, 8.139], [0.652, 1.559, 9.329], [4.476, 9.098, 7.357], [3.402, 9.136, 10.768], [7.927, 3.803, 6.391], [1.625, 10.178, 12.325], [8.487, 1.21, 6.588], [9.82, 3.929, 10.452], [2.016, 0.82, 9.862], [0.017, 8.71, 8.763], [0.047, 4.75, 11.645], [3.513, 2.834, 5.797], [0.52, 0.031, 13.463], [9.189, 1.351, 11.54], [0.571, 7.324, 5.352], [4.574, 1.642, 6.17], [4.758, 7.742, 8.191], [4.611, 2.653, 11.823], [9.978, 0.857, 10.214], [6.042, 0.442, 9.855], [5.751, 1.567, 12.256], [0.358, 5.767, 5.791], [0.53, 3.13, 9.68], [0.835, 9.047, 10.093], [5.62, 6.753, 7.254], [9.351, 6.058, 8.317], [1.597, 5.795, 9.841], [9.045, 4.886, 9.401], [4.083, 9.208, 5.776], [4.119, 5.235, 9.994], [1.3, 5.747, 11.443], [9.804, 0.37, 7.01], [9.641, 7.405, 9.125], [4.896, 7.964, 5.052], [0.142, 5.61, 7.412], [4.504, 1.344, 7.775], [7.952, 0.351, 11.739], [2.666, 5.328, 12.198], [0.369, 1.413, 7.715], [4.37, 0.25, 5.352], [4.188, 5.456, 11.604], [9.456, 5.36, 5.056], [0.773, 7.144, 12.062], [3.315, 7.041, 8.357], [2.0, 9.939, 10.769], [6.373, 0.309, 11.448], [8.207, 6.273, 7.203], [3.06, 4.377, 6.111], [7.349, 2.369, 6.799], [6.212, 7.555, 19.533], [9.888, 5.172, 24.892], [6.392, 7.978, 24.948], [8.07, 10.154, 20.866], [1.142, 9.13, 24.516], [9.89, 10.422, 24.893], [8.139, 3.879, 24.521], [1.288, 0.444, 14.834], [1.14, 7.66, 23.126], [1.139, 5.135, 22.934], [2.889, 5.172, 24.888], [2.559, 1.596, 17.035], [6.604, 1.792, 17.48], [2.89, 1.296, 23.418], [1.204, 1.145, 19.289], [8.142, 9.129, 24.521], [6.387, 2.729, 24.948], [6.389, 1.293, 23.423], [1.14, 3.88, 24.516], [8.138, 2.408, 23.134], [6.395, 3.724, 21.128], [2.891, 6.546, 23.418], [8.175, 4.943, 20.809], [4.649, 10.385, 22.935], [6.428, 9.006, 20.98], [2.891, 7.982, 24.943], [4.646, 5.136, 22.936], [4.641, 3.879, 24.518], [2.99, 3.786, 20.497], [2.912, 6.268, 21.303], [1.18, 10.268, 20.829], [8.141, 7.659, 23.132], [8.135, 6.523, 19.504], [2.836, 9.021, 21.099], [8.139, 5.132, 22.938], [2.85, 7.71, 19.595], [9.988, 7.477, 19.552], [2.883, 2.45, 18.824], [4.643, 7.66, 23.13], [9.888, 1.293, 23.421], [4.576, 8.88, 19.291], [8.247, 3.559, 19.307], [1.193, 6.408, 19.4], [6.28, 6.297, 21.213], [8.14, 10.383, 22.938], [6.568, 2.316, 19.579], [6.39, 5.17, 24.895], [9.96, 1.037, 21.286], [5.684, 4.15, 18.856], [9.945, 6.256, 21.267], [1.139, 10.385, 22.934], [9.882, 2.326, 19.613], [9.893, 7.981, 24.944], [4.561, 10.328, 20.791], [4.644, 9.13, 24.519], [1.138, 2.408, 23.127], [1.229, 4.918, 20.766], [4.596, 1.46, 19.379], [6.363, 1.027, 21.247], [10.024, 3.773, 21.044], [6.392, 6.543, 23.422], [4.641, 2.41, 23.128], [9.89, 6.544, 23.42], [6.391, 10.42, 24.897], [2.892, 10.422, 24.887], [6.104, 4.226, 16.125], [2.888, 2.732, 24.942], [4.875, 1.726, 15.166], [4.687, 4.908, 20.834], [2.866, 0.99, 21.3], [9.891, 2.731, 24.945], [9.725, 9.006, 20.817], [6.074, 6.603, 17.554], [9.78, 7.528, 13.128], [8.382, 7.46, 12.192], [10.167, 2.101, 17.435], [7.688, 1.987, 14.856], [7.485, 8.334, 15.668], [5.103, 5.112, 17.389], [7.56, 8.963, 18.625], [9.215, 4.506, 16.614], [4.402, 6.271, 19.272], [10.042, 9.27, 13.774], [0.916, 3.739, 18.836], [1.217, 5.555, 16.814], [0.206, 3.785, 16.859], [2.678, 7.995, 17.414], [8.219, 1.04, 19.436], [3.55, 4.054, 17.645], [9.59, 6.418, 14.385], [8.431, 8.78, 16.994], [0.976, 3.407, 15.314], [9.344, 10.234, 16.636], [2.362, 6.751, 16.177], [0.982, 0.14, 17.189], [1.114, 9.013, 19.141], [2.716, 2.116, 14.725], [9.712, 7.6, 17.459], [6.37, 2.367, 15.833], [3.959, 5.933, 15.936], [1.796, 7.526, 14.775]]}, "structure_after_r2SCAN": {"cell_angstrom": [10.5, 10.5, 30.0], "elements": "Si Si Si O O O O O Si O O O O O O O O O Si O Si O O O Si O O O O O Si O Si O O Si Si O Si Si Si O O O Si O O O Si O O Si O Si Si O O O O O O O O Si O O O Si Si O Si Si Hf O O Hf Hf O Hf O O O O O O Hf O Hf O Hf Hf O O Hf Hf O O O O Hf O O Hf O O O O Hf Hf Hf O Hf O O O O O Hf O O O O O Hf O Hf Hf O Hf O O O Hf O Hf O O O O O Hf O O O O Mo O O O O Mo O O O O O O Mo O O O O Mo O O Mo Gd O Gd O Mo O O", "tags": "10100011001001011011010010101011010110001111011001101101000110010101100012212221222112122222121212221112112111221111212111212122111122222121112111111111111111111111111111111", "positions_angstrom": [[4.819, 8.402, 11.064], [5.356, 6.507, 5.671], [5.465, 1.727, 9.021], [4.18, 5.397, 5.51], [1.628, 4.806, 5.438], [1.114, 8.47, 7.605], [4.673, 2.632, 10.103], [5.037, 4.256, 12.194], [8.049, 5.33, 5.883], [6.78, 2.412, 8.336], [10.145, 1.374, 12.806], [6.089, 2.103, 5.819], [2.906, 4.525, 7.734], [3.221, 2.403, 12.454], [0.042, 10.028, 5.806], [8.769, 2.935, 11.157], [4.675, 7.011, 11.906], [6.75, 5.894, 5.078], [2.93, 5.598, 8.941], [5.753, 9.41, 11.912], [1.043, 8.726, 6.013], [5.449, 8.028, 9.613], [2.514, 9.02, 5.453], [9.442, 9.755, 8.139], [0.654, 1.58, 9.317], [4.476, 9.098, 7.357], [3.403, 9.158, 10.764], [7.927, 3.803, 6.391], [1.632, 10.245, 12.283], [8.487, 1.21, 6.588], [9.817, 3.949, 10.443], [2.025, 0.844, 9.833], [0.017, 8.71, 8.763], [0.058, 4.75, 11.643], [3.513, 2.834, 5.797], [0.568, 0.183, 13.414], [9.166, 1.4, 11.511], [0.571, 7.324, 5.352], [4.574, 1.642, 6.17], [4.758, 7.742, 8.191], [4.609, 2.704, 11.742], [9.971, 0.884, 10.203], [6.021, 0.452, 9.858], [5.719, 1.61, 12.226], [0.358, 5.767, 5.791], [0.522, 3.151, 9.667], [0.836, 9.072, 10.087], [5.62, 6.753, 7.254], [9.351, 6.058, 8.317], [1.586, 5.81, 9.836], [9.034, 4.902, 9.405], [4.083, 9.208, 5.776], [4.093, 5.251, 10.01], [1.28, 5.782, 11.434], [9.804, 0.37, 7.01], [9.648, 7.404, 9.127], [4.896, 7.964, 5.052], [0.142, 5.61, 7.412], [4.504, 1.344, 7.775], [7.936, 0.402, 11.752], [2.647, 5.393, 12.22], [0.369, 1.413, 7.715], [4.37, 0.25, 5.352], [4.171, 5.498, 11.608], [9.456, 5.36, 5.056], [0.734, 7.186, 12.014], [3.315, 7.041, 8.357], [2.009, 9.969, 10.738], [6.357, 0.338, 11.45], [8.207, 6.273, 7.203], [3.06, 4.377, 6.111], [7.349, 2.369, 6.799], [6.289, 8.062, 19.29], [9.976, 5.657, 24.625], [6.48, 8.464, 24.68], [8.137, 10.652, 20.615], [1.23, 9.615, 24.249], [9.978, 10.907, 24.626], [8.227, 4.364, 24.254], [1.367, 0.695, 14.733], [1.228, 8.145, 22.859], [1.227, 5.62, 22.667], [2.977, 5.657, 24.621], [2.618, 2.021, 16.847], [6.66, 2.357, 17.253], [2.978, 1.781, 23.151], [1.286, 1.641, 19.094], [8.23, 9.614, 24.254], [6.475, 3.214, 24.681], [6.477, 1.778, 23.156], [1.228, 4.365, 24.249], [8.226, 2.893, 22.867], [6.478, 4.218, 20.9], [2.979, 7.031, 23.151], [8.258, 5.43, 20.558], [4.737, 10.87, 22.668], [6.498, 9.511, 20.724], [2.979, 8.467, 24.676], [4.734, 5.621, 22.669], [4.729, 4.364, 24.251], [3.09, 4.303, 20.234], [3.002, 6.776, 21.046], [1.266, 10.771, 20.608], [8.229, 8.144, 22.865], [8.226, 7.028, 19.287], [2.938, 9.53, 20.852], [8.227, 5.618, 22.671], [2.927, 8.209, 19.37], [10.071, 7.969, 19.338], [2.967, 2.948, 18.579], [4.731, 8.145, 22.863], [9.976, 1.778, 23.154], [4.648, 9.368, 19.039], [8.331, 4.045, 19.089], [1.278, 6.897, 19.157], [6.345, 6.8, 20.95], [8.228, 10.868, 22.671], [6.652, 2.82, 19.347], [6.478, 5.655, 24.628], [10.036, 1.529, 21.04], [5.797, 4.7, 18.655], [10.042, 6.749, 21.021], [1.227, 10.87, 22.667], [9.964, 2.81, 19.378], [9.981, 8.466, 24.677], [4.648, 10.826, 20.535], [4.732, 9.615, 24.252], [1.226, 2.894, 22.86], [1.326, 5.41, 20.51], [4.685, 1.964, 19.159], [6.45, 1.522, 21.001], [10.124, 4.28, 20.778], [6.48, 7.028, 23.155], [4.729, 2.895, 22.862], [9.978, 7.03, 23.153], [6.479, 10.905, 24.63], [2.98, 10.907, 24.62], [6.206, 4.784, 15.846], [2.976, 3.217, 24.675], [4.917, 2.307, 14.946], [4.78, 5.409, 20.576], [2.958, 1.486, 21.057], [9.979, 3.216, 24.678], [9.77, 9.502, 20.573], [6.246, 7.096, 17.362], [9.783, 7.726, 13.061], [8.405, 7.727, 12.087], [10.236, 2.566, 17.229], [7.727, 2.449, 14.615], [7.551, 8.847, 15.432], [5.228, 5.63, 17.159], [7.633, 9.468, 18.393], [9.313, 5.008, 16.498], [4.464, 6.78, 18.997], [10.1, 9.432, 13.809], [1.034, 4.209, 18.597], [1.359, 5.994, 16.576], [0.29, 4.222, 16.642], [2.597, 8.596, 17.16], [8.293, 1.544, 19.2], [3.712, 4.472, 17.381], [9.495, 6.618, 14.303], [8.502, 9.285, 16.758], [0.977, 3.856, 15.048], [9.402, 10.746, 16.416], [2.415, 7.272, 15.966], [1.089, 0.463, 17.054], [1.183, 9.48, 18.991], [2.693, 2.479, 14.532], [9.824, 8.145, 17.252], [6.432, 2.911, 15.59], [4.078, 6.552, 15.84], [1.883, 7.887, 14.475]]}, "run_times": ["melt and quench of 2 cells with the learned potential PET-MAD, 64 runs (173 atoms): 2,677 to 6,083 s each on 4 vCPUs (AMD EPYC, Intel Xeon).", "r²SCAN relaxation in VASP, 128 runs (173 atoms): 1,698 to 10,120 s each on 16 vCPUs (AMD EPYC, Intel Xeon).", "HSE06 single point in VASP, 4 runs (173 atoms): 1,449 to 2,208 s each on 16 vCPUs (AMD EPYC, Intel Xeon)."]}